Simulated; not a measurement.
{"defect": "Si in place of Ga", "place": "3.9 Å into the Al₀.₂₅Ga₀.₇₅N from interface 2, the N face, (000-1), of Al₀.₂₅Ga₀.₇₅N under Si₃N₄", "stack": "Si₃N₄ on the polar faces of Al₀.₂₅Ga₀.₇₅N", "series": ["Si on the Ga site of Al₀.₂₅Ga₀.₇₅N in a stack of Si₃N₄ on the polar faces of Al₀.₂₅Ga₀.₇₅N, by its depth at interface 2, the N face, (000-1), of Al₀.₂₅Ga₀.₇₅N under Si₃N₄"], "model": "The clean cell has 292 atoms and is 11.5 × 11.5 Å in the plane. It repeats 12 Å of Al₀.₂₅Ga₀.₇₅N and 11 Å of amorphous Si₃N₄, with no vacuum. In the plane the Al₀.₂₅Ga₀.₇₅N has r²SCAN's lattice constant of GaN (a = 3.184 Å). About a quarter of each plane's cations are Al, at random, but its band edges are an ordered alloy's. The film is one small network of about 3.0 g/cm³, which stands in for the glass. 10% of its atoms are H, which its band edges and permittivity leave out. Interface 1 has ten Ga–N and three Al–N bonds to the film. Interface 2 has seven N–Si bonds to the film, with three threefold N atoms left unbonded to it. Both faces' bonding was chosen by counting electrons, to fill every bond and to offset the crystal's polarisation. In r²SCAN the highest filled level, which lies mostly on N in the film, is 0.5 eV over the channel's valence edge. The cell has one twofold N atom, five fourfold N atoms and one fivefold Si atom. The cell has the bonds of a model of Si₃N₄ on the polar faces of GaN. That is one of 48 networks that were annealed by switching bonds under a model of springs, with 21 H atoms on chosen sorts of site. The learned potential PET-MAD relaxed the lowest, and r²SCAN chose among eight for a low energy, a clean gap, a small field in the channel and a usual density. The cell was aged until 47 anneals and pushes with PET-MAD proposed nothing that r²SCAN put 0.01 eV lower. r²SCAN then relaxed its atoms and its period. A real interface has many local structures, and this is only one.", "method": "Plane-wave PAW DFT in our DFT code, with waves that fade out about a cutoff of 510 eV and end at 561, the one k-point (¼, ¼, ¼) and 0.01 eV of Gaussian smearing. The meta-GGA r²SCAN and the screened hybrid HSE06 each relaxed all the atoms, at a fixed lattice. The learned potential PET-MAD, which knows no charge, relaxed 52 starts near this site and proposed 12 forms. Rough neutral single points, and then the relaxed states' orbitals, suggested which charges could be stable with the Fermi level between about 0.0 and 4.0 eV on HSE06's scale below. No charge past ±4 was tried, nor past ±2 in a cell that differs from the clean one only by an O atom or an added H. r²SCAN relaxed the likeliest forms, and some that were built by rule, with the charge +1 or 0. In each charge that it held, it also relaxed any new form among the lowest two that another learned potential found from those forms and 32 or more distortions. That search had two rounds, whose starts and forms are counted together, repeats included. The second had more and other distortions, and handed up to twice as many forms to r²SCAN. HSE06 relaxed the lowest of them and further starts, with the charge +1, 0 or −1. Each charge's lowest state was then solved again, in every functional, with a free spin and a search for lower electronic states. A charge counts only if it stays at the defect. Its periodic images are removed by this study's own solution of Komsa and Pasquarello's model, with a Gaussian charge and a fitted dipole between layers of calculated permittivity, lined up at the far atoms. As a check, HSE06 relaxed each state again in a cell of twice the area, without that search. A layer's band edges are calculated apart, in the same functional on a k-mesh, and lined up by the potential at its inner atoms. They are the bulk material's, and lack a thin layer's confinement, though a monolayer's are those of the lone sheet. A crystal's have r²SCAN's shift from spin–orbit coupling, which nothing else has, and a glass's lie in the tails of its bands. No energy has vibrations or temperature.", "known_errors": "Against 10 measured levels of dangling bonds at Si and SiC under SiO₂, HSE06 was 0.58 eV off on average (28% of the gap). That failed our check, as it did no better between like cases than predicting no change. On Si its +1/0 levels were on average 0.31 eV too low (28%), and its 0/−1 levels 0.13 eV too high (12%). On SiC those of a C adatom over a second-layer C, which may not be the measured centre, were 2.01 eV too high (62%). On the hollow site, which was tried afterwards, its +1/0 level was 0.43 eV too low (13%), and its 0/−1 level 0.92 eV too high (28%). Against 46 measured levels of main-group defects in bulk crystals, placed in the middle of such stacks' channels, HSE06 gave a value for 43, and was 0.13 eV off on average (7% of the gap). That missed our marks, but beat predicting no change between like cases. Against 24 measured levels of transition metals placed likewise, HSE06 was 0.18 eV off on average (13% of the gap). That passed our check. Against 9 measured levels in insulators, which are less surely assigned, HSE06 gave a value for 7, and was 0.54 eV off on average (8% of the insulator's calculated gap), mostly too low. That missed our marks, but beat predicting no change between like cases. Against 36 measured valence offsets at insulators, HSE06 was 0.73 eV off on average (36% of their size), mostly too low. That missed our marks, but beat predicting no change between like cases. HSE06's isotropic hyperfine couplings were a median of 22% from 9 measured ones. That missed our marks, but beat predicting no change between like cases. This stack's HSE06 barrier for holes from Al₀.₂₅Ga₀.₇₅N into amorphous Si₃N₄, at its (0001) face, is 0.83 eV (19% of the latter layer's calculated gap) under one laboratory's measurement. This stack's HSE06 barrier for electrons from Al₀.₂₅Ga₀.₇₅N into amorphous Si₃N₄, at its (0001) face, is 0.70 eV (94%) over one laboratory's measurement. At the nitride's K centre (a dangling bond on Si with three N behind it), HSE06 had the neutral's spin on that Si, as measured, at 6 of 6 sites, and the measured negative U at 2 of 6 sites (with no value at 1). The mean of its two levels was 1.22 eV too low (27% of the gap). This is no independent check. A 4×4 k-mesh moved r²SCAN's formation energies of seven defects by up to 0.03 eV (about 1%) in a stack on Si that is 12 Å wide, and a Si vacancy's by 0.18 eV (about 5%) in one of 11 Å. The search for forms had one round unless the method says two, and it can miss a lower one, above all in a glass. After one round, a harder search put some charge over 0.1 eV lower in r²SCAN in 18 of 70 random defects, by 0.55 eV on average (19% of those formation energies) and up to 1.3. After two, a third round did so in 8 of 50 others, by 0.47 eV on average (23% of those formation energies) and up to 1.0. A state with fewer than two unpaired electrons had our DFT code's light search for lower electronic states, and its standard one lowered none of 180 such states. In 139 defects, VASP's r²SCAN levels on the same structures differed by 0.02 eV on average (0.8% of the first layer's HSE06 gap).", "notes": ["None of the other charges that were tried gave HSE06 a deep level in that range. This cell can't show a shallow level.", "In HSE06 the valence band of amorphous Si₃N₄ reaches into the gap of Al₀.₂₅Ga₀.₇₅N, to 0.43 eV, so a level or a Fermi level under that lies in that band."], "conventions": "Edges, levels and orbitals count from each functional's own valence edge of Al₀.₂₅Ga₀.₇₅N, where that layer comes nearest to the defect. A formation energy has the Fermi level there, and exchanges atoms with Si and α-Ga. A solid element has its r²SCAN structure, a dense k-mesh, and no spin unless it's Cr, Mn, Fe, Co or Ni. A hybrid's energy for a metal is a doubtful zero, as the program often warned there of an unstable state, and its search lowered Co and Ni by 0.1 to 0.3 eV an atom. Atoms keep their numbers in the clean stack. The near atoms' places count from the defect's centre, with z across the layers. Each is at its periodic image nearest that, so a bond may cross the cell's edge. An IAO charge is an atom's charge in our DFT code's intrinsic atomic orbitals.", "the_site_in_the_clean_stack_in_HSE06": {"atoms": [{"atom": "Ga46", "bonds_angstrom": ["N 1.952", "N 1.970", "N 1.974", "N 1.975"], "bond_angles_degrees": [105.6, 107.7, 108.9, 110.0, 111.2, 113.1], "iao_charge": 0.86}]}, "band_edges_eV": {"HSE06": {"Al₀.₂₅Ga₀.₇₅N": {"valence": 0.0, "conduction": 3.72}, "amorphous Si₃N₄": {"valence": 0.43, "conduction": 4.87}}, "HISS": {"Al₀.₂₅Ga₀.₇₅N": {"valence": 0.0, "conduction": 4.6}, "amorphous Si₃N₄": {"valence": 0.39, "conduction": 5.66}}, "TASK": {"Al₀.₂₅Ga₀.₇₅N": {"valence": 0.0, "conduction": 3.68}, "amorphous Si₃N₄": {"valence": 0.5, "conduction": 5.01}}, "r²SCAN": {"Al₀.₂₅Ga₀.₇₅N": {"valence": 0.0, "conduction": 2.9}, "amorphous Si₃N₄": {"valence": 0.52, "conduction": 4.07}}, "G₀W₀ from HSE06, in the bulk crystal, on HSE06's scale, with no like correction to the defect's levels": {"known_error": "G₀W₀'s edges aren't shown to be better than the hybrids'. It has no vertex terms or vibrations, its gap of Si is 1.41 eV, or 26% over the 1.12 measured at room temperature, and a start from r²SCAN made seven crystals' gaps 6 to 15% narrower.", "Al₀.₂₅Ga₀.₇₅N": {"valence": -0.83, "conduction": 3.66}}}, "lowest held charges as the Fermi level rises through the gap of Al₀.₂₅Ga₀.₇₅N": {"HSE06": ["+1"], "HISS": ["+1"], "TASK": ["+1"], "r²SCAN": ["+1"]}, "charge_states": [{"charge": "+1", "formation_energy_eV": {"HSE06": -3.4, "HISS": -3.76, "r²SCAN": -2.8}, "in_HSE06": {"net_spin_moment_mu_B": 0, "atoms": [{"atom": "Si293", "bonds_angstrom": {"N32": 1.783, "N61": 1.796, "N37": 1.799, "N31": 1.804}, "bond_angles_degrees": [106.8, 108.0, 109.2, 109.9, 110.7, 112.1], "iao_charge": 1.44}], "new_bonds_angstrom": {"N31–Si293": 1.8, "N32–Si293": 1.78, "N37–Si293": 1.8, "N61–Si293": 1.8}, "largest_move_of_a_host_atom_angstrom": {"within 5 Å": 0.18, "beyond": 0.05}, "included_correction_for_periodic_images_eV": 0.12, "near_atoms_angstrom": {"Si293": [0.0, 0.0, 0.0], "N32": [1.64, 0.47, -0.51], "N61": [-0.01, 0.01, 1.8], "N37": [-0.36, -1.68, -0.55], "N31": [-1.22, 1.19, -0.61], "N1": [-0.06, -0.04, -3.02], "Ga17": [1.65, 0.44, -2.52], "Al22": [-0.42, -1.71, -2.51], "Al16": [-1.28, 1.21, -2.59], "Ga60": [-2.2, -2.25, 0.0], "Ga54": [-3.07, 0.77, 0.02], "Ga57": [3.07, -0.79, 0.1], "Al51": [0.9, -3.04, 0.07], "Ga82": [-0.43, -1.78, 2.59], "Ga49": [2.19, 2.31, 0.06], "Ga47": [-0.87, 3.07, 0.04], "Ga77": [1.76, 0.52, 2.61]}}, "change of HSE06's formation energy in a cell of twice the area, eV": -0.01}], "to_add_to_HSE06's_formation_energies_eV": {"with Si from amorphous Si₃N₄ that is in equilibrium with the element N": 2.1}, "HSE06's levels beyond that range, without the electronic search, eV": {"+1/−1": 4.89}, "charges_tried_and_not_held": {"HSE06": {"0": "an electron lay in the stack's own empty states, wholly or in part"}, "r²SCAN": {"0": "an electron lay in the stack's own empty states, wholly or in part"}}, "agreement_of_the_functionals": {"formation_energies_of_one_sign": "1 of 1"}, "run_times": ["r²SCAN relaxation in our DFT code (292 atoms): 58 s on 16 vCPUs (AMD EPYC).", "search of the defect's forms with the learned potential PET-MAD, 2 runs (292 atoms): 304 to 465 s each on 16 vCPUs (AMD EPYC).", "r²SCAN single point with a search for lower states in our DFT code (292 atoms): 137 s on 16 vCPUs (AMD EPYC).", "r²SCAN rough single points on the proposed forms in our DFT code, 2 runs (292 atoms): 74 to 135 s each on 16 vCPUs (AMD EPYC 9755).", "r²SCAN relaxation in our DFT code, 5 runs (292 atoms): 12 to 21 s each on one H100.", "relaxations with a learned potential, and not DFT, 2 runs (292 atoms): 6 s each on one shared H100.", "r²SCAN single point with a search for lower states in our DFT code (292 atoms): 13 s on one H100.", "HSE06 relaxation in our DFT code (292 atoms): 342 s on 16 vCPUs (AMD EPYC).", "HSE06 single point with a search for lower states in our DFT code (292 atoms): 37 s on one H200.", "HSE06 relaxation in our DFT code, 5 runs (292 to 584 atoms): 17 to 40 s each on one H100.", "HSE06 single point with a search for lower states in our DFT code (292 atoms): 37 s on one H100.", "HISS single point with a search for lower states in our DFT code (292 atoms): 51 s on one H100.", "HISS single point with a search for lower states in our DFT code (292 atoms): 59 s on one H200.", "TASK single point with a search for lower states in our DFT code (292 atoms): 13 s on one H100.", "TASK single point with a search for lower states in our DFT code (292 atoms): 134 s on 16 vCPUs (AMD EPYC).", "HSE06 relaxation in our DFT code (584 atoms): 32 s on one H200."]}